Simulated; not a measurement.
{"formula": "Sc5Co5Ga", "space_group": "Cmcm", "property": "electric field gradients and quadrupole couplings", "method": {"name": "r²SCAN", "program": "dft", "known_error": "In our tests on 74 crystals, none a known magnet or with a U, 83 quadrupole couplings lay typically 10% from the measured ones, but small ones can be far off, and in four salts with nearly degenerate d orbitals Fe's Mössbauer splittings were mostly 1.6 to 3 times too large."}, "notes": ["The gradients are for atoms at rest. Vzz is the tensor's principal value of largest size. A coupling is the size of eQVzz/h, for the isotope's tabulated quadrupole moment Q (Stone, IAEA, INDC(NDS)-0833, 2021). A site's number counts its element's sites in the structure's order.", "The gradients are those of the magnetic state, whose order, uneven filling of the orbitals or slight distortion can give a site a gradient or an asymmetry that the structure's symmetry forbids. Where it makes a site's atoms differ, the largest is given. An NQR line leaves out the hyperfine field of that order, which would split it.", "The remaining notes are on the crystal's structure and ground state.", "r²SCAN puts the magnetic metals Cr, Fe and Co too low in energy beside many of their compounds, so one that has been made can seem unstable, most of all where that element is among its competing phases.", "r²SCAN can give a metal moments that are too large, or that the real one lacks, and can choose the wrong order."], "caution": "Some of these results are doubtful; see the notes after them.", "values": {"sites": {"Sc1": {"Vzz_1e21_V_per_m2": 1.83, "asymmetry": 0.37, "isotope": "45Sc", "quadrupole_coupling_size_MHz": 9.73, "highest_NQR_line_MHz": 2.06}, "Sc2": {"Vzz_1e21_V_per_m2": 1.45, "asymmetry": 0.27, "isotope": "45Sc", "quadrupole_coupling_size_MHz": 7.7, "highest_NQR_line_MHz": 1.64}, "Sc3": {"Vzz_1e21_V_per_m2": 2.66, "asymmetry": 0.99, "isotope": "45Sc", "quadrupole_coupling_size_MHz": 14.2, "highest_NQR_line_MHz": 2.71}, "Co1": {"Vzz_1e21_V_per_m2": -5.54, "asymmetry": 0.04, "isotope": "59Co", "quadrupole_coupling_size_MHz": 56.3, "highest_NQR_line_MHz": 12.1}, "Co2": {"Vzz_1e21_V_per_m2": -3.56, "asymmetry": 0.05, "isotope": "59Co", "quadrupole_coupling_size_MHz": 36.1, "highest_NQR_line_MHz": 7.74}, "Co3": {"Vzz_1e21_V_per_m2": -1.4, "asymmetry": 0.49, "isotope": "59Co", "quadrupole_coupling_size_MHz": 14.2, "highest_NQR_line_MHz": 2.96}, "Ga": {"Vzz_1e21_V_per_m2": 11.5, "asymmetry": 0.77, "Vzz_axis": "at 89° to its shortest bond (to Co)", "isotope": "69Ga", "quadrupole_coupling_size_MHz": 47.5, "highest_NQR_line_MHz": 26.0}}}, "structure": {"cell": {"a": 4.002, "b": 9.308, "c": 19.441}, "sites": [["Sc", "4c", 0, 0.3036, 0.25], ["Sc", "8f", 0, 0.0064, 0.156], ["Sc", "8f", 0, 0.2985, 0.0645], ["Co", "4c", 0, 0.599, 0.25], ["Co", "8f", 0, 0.2859, 0.6534], ["Co", "8f", 0, 0.4133, 0.5585], ["Ga", "4a", 0, 0, 0]], "relaxed_in": "r²SCAN", "starting_structure": "a guess, made by putting other elements into another crystal's structure, and relaxing or resizing it with learned potentials"}, "ground_state": {"method": "r²SCAN", "program": "dft", "energy_above_hull_meV_per_atom": 127, "magnetic_order": "antiferromagnetic"}, "notes_on_the_results": {"notes": ["By Löwdin's projections, Ga's p orbital along the axis of Vzz holds 0.89 electrons, and the two across it 1.00 each on average. These counts move charge from anions to cations, so they compare only between sites with like neighbours, and to about 0.03 electron. In our tests an imbalance of under 0.2 electron followed the gradient poorly.", "At Sc1, Sc2, Sc3, Co1, Co2 and Co3, a coarser mesh of k-points may change the gradient by up to a quarter, or by 0.04 × 10²¹ V/m² where it is small.", "Where the asymmetry is near 1, Vzz's sign and axis say little.", "The remaining notes are on the crystal's structure and ground state.", "In its magnetic order, a distortion shifts atoms by up to 0.01 Å, which is averaged out in the structure that is given."]}, "run_times": {"this_property": ["r²SCAN single point with electric field gradients, 2 runs (44 atoms, spin-polarised): 4.3 min (80 k-points) and 9.6 min (140 k-points) on 16 vCPUs (Intel Xeon).", "r²SCAN single point (44 atoms, 160 k-points, spin-polarised): 9.4 min on 16 vCPUs (Intel Xeon).", "Together these used 6.2 vCPU-hours."]}}